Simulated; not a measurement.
{"formula": "Ga2Se3", "space_group": "Cc", "property": "point defect", "of": {"defect": "Se on Ga's site", "site": ["Ga", "4a", 0.032, 0.2514, 0.5036]}, "method": {"name": "HSE06 supercell at one k-point, with the atoms held where r²SCAN left them after a search in PBEsol, and corrected for its size", "program": "VASP 6.6.1, with our DFT code for the band gap and the permittivities, and pydefect 0.10.1 for the correction", "known_error": "This sort of defect wasn't checked systematically, but donors' levels deeper than 0.1 eV were 0.3 eV from measured ones on average, and anion vacancies' 0.5 eV; it binds localised holes less deeply than our study in r²SCAN, by up to 2 eV in the widest gaps."}, "notes": ["Only the nearest neighbours are listed, so longer bonds may be left out.", "The remaining notes are on the crystal's structure and ground state.", "The gap in r²SCAN is typically 20 to 30% too narrow, by our tests."], "caution": "Some of these results are doubtful; see the notes after them.", "values": {"host_band_gap_eV": 2.11, "stable_charges": [3, 1, 0, -1, -2, -3], "further_charges_may_be_stable": true, "transition_levels": [{"charges": "+3/+1", "above_valence_band_eV": 0.37, "below_conduction_band_eV": 1.74}, {"charges": "+1/0", "above_valence_band_eV": 0.49, "below_conduction_band_eV": 1.62}, {"charges": "0/-1", "above_valence_band_eV": 0.65, "below_conduction_band_eV": 1.46}, {"charges": "-1/-2", "above_valence_band_eV": 1.99, "below_conduction_band_eV": 0.12}, {"charges": "-2/-3", "above_valence_band_eV": 2.08, "below_conduction_band_eV": 0.03}]}, "structure": {"cell": {"a": 6.727, "b": 11.829, "c": 6.696, "beta": 108.6}, "sites": [["Ga", "4a", 0, 0.085, 0], ["Ga", "4a", 0.032, 0.2514, 0.5036], ["Se", "4a", 0.1342, 0.4146, 0.3631], ["Se", "4a", 0.145, 0.2565, 0.8898], ["Se", "4a", 0.1617, 0.0782, 0.3849]], "relaxed_in": "r²SCAN", "starting_structure": "a measured one from the Crystallography Open Database"}, "ground_state": {"method": "r²SCAN", "program": "our DFT code", "energy_above_hull_meV_per_atom": 0, "magnetic_order": "none"}, "notes_on_the_results": {"notes": ["Charges from +3 to −3 were calculated, in a supercell of 50 atoms whose images lie 10.9 Å apart. There, at one mean-value k-point, away from Γ, VASP relaxed 27 defect structures with PBEsol, and then, with r²SCAN, the best at each charge that the defect held. A relaxation stops, often at its first step in the second functional, once it is predicted to gain under 4 meV more in the first or 8 meV in the second, and that gain is counted. One that runs out of steps may have up to 50 meV left. The size correction (after Kumagai and Oba) uses a static permittivity of 9.5 to 12.0 by axis. Of two sites it is on the one that is lowest at a charge of +3, by 0.90 eV in PBEsol. Its other charges were started only there, and on another site its levels may differ.", "VASP then ran HSE06 on eight of the defect's structures and on the perfect cell, with the atoms held. Those are the states that were stable in r²SCAN or might become so, and the hybrid hasn't tested any other charge. The valence-band top is the perfect cell's highest level, moved by r²SCAN's step from its k-point to the true top, and the gap of 2.1 eV is HSE06's by our DFT code.", "As the Fermi level rises through the gap, the defect's charge goes from +3 to +1, then 0, then −1, then −2, then −3. (+3/+1) lies 0.37 eV above the valence-band top and 1.74 eV below the conduction-band bottom. It takes more than one electron at once, but there the charge +2 lies 0.04 eV higher, so near that a negative U isn't shown. (+1/0) lies 0.49 eV above the valence-band top and 1.62 eV below the conduction-band bottom. (0/−1) lies 0.65 eV above the valence-band top and 1.46 eV below the conduction-band bottom. (−1/−2) lies 1.99 eV above the valence-band top and 0.12 eV below the conduction-band bottom. (−2/−3) lies 2.08 eV above the valence-band top and 0.03 eV below the conduction-band bottom.", "Counting from the valence-band top, the study from r²SCAN's energies, in the same gap, has (+3/+1) at 0.14 eV; (+1/0) unsettled at 0.34 eV; (0/−1) at 0.81 eV; (−1/−2) at 1.85 eV; (−2/−3) at 2.03 eV. That study's energy at a charge of 0 isn't plain r²SCAN's, whose self-interaction tends to spread a carrier. The trapped hole's energy is taken from its orbital, as calculated in the same structure without that carrier.", "At a charge of +3, it has 2 Se at 2.39 to 2.42 Å, where Ga had 4 Se at 2.34 to 2.47 Å (of which 2 Se are now 3.08 to 3.29 Å away), and one Se atom has moved 0.9 Å away from the defect's site. At a charge of +1, it has 3 Se at 2.36 to 2.80 Å, where Ga had 4 Se at 2.34 to 2.47 Å (of which 1 Se is now 2.90 Å away). At a charge of 0, with one unpaired electron and 82% of the atoms' spin on two Se, it has 3 Se at 2.36 to 2.83 Å, where Ga had 4 Se at 2.34 to 2.47 Å (of which 1 Se is now 3.11 Å away), and lies 0.6 Å off the site. At a charge of −1, it has 3 Se at 2.37 to 2.82 Å, where Ga had 4 Se at 2.34 to 2.47 Å (of which 1 Se is now 3.47 Å away), and lies 0.8 Å off the site. At a charge of −2, with one unpaired electron and 72% of the atoms' spin on two Se, it has 2 Se at 2.40 to 2.80 Å and 1 Ga at 2.59 Å, where Ga had 4 Se at 2.34 to 2.47 Å (of which 2 Se are now 3.17 to 3.51 Å away), and lies 1.3 Å off the site, and one Se atom has moved 1.0 Å away from the defect's site.", "With self-interaction taken out, the study in r²SCAN traps a hole 0.81 eV from the valence-band top, at a charge of 0. Methods can differ by half an eV or more on such a carrier, even on one structure.", "That near the conduction-band bottom, and at so high a charge, (−1/−2) and (−2/−3) may not lie in the gap at all, given the error of the correction for the cell's size.", "The charges 0 and −2 are stable by 0.08 eV at most, which is within this method's error, so they may not all be stable.", "The remaining notes are on the crystal's structure and ground state.", "Only estimates put some other structures of this formula higher, so one may still be lower. They rest partly on a stored DFT result in VASP's r²SCAN, shifted by a fit to the scale of our DFT code's r²SCAN, and partly on a structure that a learned potential relaxed, and DFT didn't."]}, "run_times": {"this_property": ["Our DFT code, r²SCAN single point (10 atoms, 36 k-points): 5 s on 4 vCPUs (AMD EPYC 9R05).", "Our DFT code, HSE06 single point with band energies (10 atoms, 36 k-points, bands at 1 k-point): 69 s on 16 vCPUs (AMD EPYC).", "Our DFT code, r²SCAN single point with band energies (10 atoms, 80 k-points, bands at 4 k-points): 47 s on 4 vCPUs (Intel Xeon).", "Our DFT code, r²SCAN DFPT Γ-point phonons, permittivity and Born charges with their ground state (10 atoms, 4×4×4 k-mesh, 6×6×6 k-mesh for the density and further k-points of its own for the field's response): 2.1 min on 16 vCPUs (AMD EPYC).", "pydefect, finite-size charge corrections, 40 runs: 2 to 3 s each on 4 vCPUs (AMD EPYC), summing to 93 s.", "Its runs, timed or not, include those on the perfect crystal, and the semilocal search for the defect's structures."]}}